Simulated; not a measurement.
{"formula": "K3NaCu2H6", "space_group": "P-3m1", "property": "spin–orbit splittings at the band edges", "method": {"name": "r²SCAN with spin–orbit coupling", "program": "dft", "known_error": "In our tests on 11 semiconductors with no atom heavier than tellurium, r²SCAN's split-off energies were typically 5% under the measured ones (in Carrier and Wei, arXiv:cond-mat/0403409), while its gaps are usually too narrow, and its spin splittings have had only one test against measurement (Sakano et al., arXiv:1205.3005)."}, "notes": ["The bands, and so the gap, were made self-consistent with spin–orbit coupling, with no atom moved.", "The crystal has an inversion, which with time reversal keeps every level twofold, so no band's spins are split.", "Coordinates of k are in the reciprocal axes of the conventional cell.", "The remaining notes are on the crystal's structure and ground state.", "The gap in r²SCAN is typically 20 to 30% too narrow, by our tests."], "structure": {"cell": {"a": 5.882, "c": 6.975}, "sites": [["K", "1a", 0, 0, 0], ["K", "2d", "1/3", "2/3", 0.2966], ["Na", "1b", 0, 0, 0.5], ["Cu", "2d", "1/3", "2/3", 0.7297], ["H", "6i", 0.1773, 0.8227, 0.7203]], "relaxed_in": "r²SCAN", "starting_structure": "a calculated one from the Alexandria database"}, "values": {"r²SCAN_gap_without_the_coupling_eV": 1.68, "r²SCAN_gap_with_the_coupling_eV": 1.67, "valence_top_at": "near k = (0.42, 0, 0.08)", "conduction_bottom_at": "Γ", "valence_spin_splitting_meV": 0, "valence_spin_splitting_coefficient_α_eV_Å": 0, "conduction_spin_splitting_meV": 0, "conduction_spin_splitting_coefficient_α_eV_Å": 0}, "ground_state": {"method": "r²SCAN", "program": "dft", "energy_above_hull_meV_per_atom": 52, "magnetic_order": "none"}, "notes_on_the_results": {"notes": ["Without the coupling, neither edge is a threefold level that lies clear of the other bands, so no split-off energy is given."]}, "run_times": {"this_property": ["r²SCAN+SOC single point with band energies (12 atoms, 4×4×4 k-mesh, with a search for the band edges over many further k-points): 11 s on 16 vCPUs (Intel Xeon)."]}}